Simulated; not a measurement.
{"formula": "LaAgHg", "space_group": "P-6m2", "property": "plasma frequency and Fermi velocity", "method": {"name": "r²SCAN", "program": "The DFT code and BoltzTraP2 26.3.1", "known_error": "In our tests on 28 metals, its plasma frequencies missed the measured ones by 13% in the median and were mostly too high, most of all in the magnets Fe and FeSn, at 1.7 and 2.6 times the measured."}, "notes": ["BoltzTraP2 interpolated the bands from 210 irreducible k-points. The sums over the Fermi surface are at 300 K, without spin–orbit coupling. The plasma frequency is Drude's, unscreened. All electrons are taken to have one mean free path λ, which isn't calculated. Correlations that make electrons heavier are left out."], "structure": {"cell": {"a": 4.926, "c": 3.621}, "sites": [["La", "1a", 0, 0, 0], ["Ag", "1d", "1/3", "2/3", 0.5], ["Hg", "1f", "2/3", "1/3", 0.5]], "relaxed_in": "r²SCAN", "starting_structure": "a calculated one from the Alexandria database"}, "values": {"plasma_frequency_eV": 4.16, "rms_fermi_velocity_1e5_m_per_s": 6.01, "resistivity_times_mean_free_path_1e-16_ohm_m2": 18.3, "lowest_plasma_frequency_eV": 3.72, "highest_plasma_frequency_eV": 4.37, "resistivity_times_mean_free_path_along_best_axis_1e-16_ohm_m2": 17.0, "resistivity_times_mean_free_path_along_worst_axis_1e-16_ohm_m2": 21.5}, "ground_state": {"method": "r²SCAN", "program": "dft", "energy_above_hull_meV_per_atom": 0, "magnetic_order": "none"}, "notes_on_the_results": {"notes": ["The plasma frequency is 4.37 eV in the ab plane and 3.72 along c, with a root mean square of 4.16. On their own k-mesh, these sums have 0.47 states per eV and atom at the Fermi level.", "The resistivity times λ is 17.0 × 10⁻¹⁶ Ω m² in the ab plane and 21.5 along c, with a harmonic mean of 18.3."]}, "run_times": {"this_property": ["r²SCAN single point with band energies, 3 runs (3 atoms, 704 k-points): from 12 s (bands at 210 k-points) to 26 s (bands at 320 k-points) on 4 vCPUs (Intel Xeon), summing to 51 s.", "BoltzTraP2, band interpolation and Boltzmann transport, 2 runs (3 atoms, 4 bands): 10 s (98 irreducible k-points) and 10 s (210 irreducible k-points) on 4 vCPUs (AMD EPYC).", "Together these used 4.7 vCPU-minutes."]}}